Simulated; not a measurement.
{"formula": "C2H6N6O2", "space_group": "Cc", "property": "spin–orbit splittings at the band edges", "method": {"name": "r²SCAN with spin–orbit coupling", "program": "dft", "known_error": "In our tests on 11 semiconductors with no atom heavier than tellurium, r²SCAN's split-off energies were typically 5% under the measured ones (in Carrier and Wei, arXiv:cond-mat/0403409), while its gaps are usually too narrow, and its spin splittings have had only one test against measurement (Sakano et al., arXiv:1205.3005)."}, "notes": ["The bands, and so the gap, were made self-consistent with spin–orbit coupling, with no atom moved.", "Coordinates of k are in the reciprocal axes of the conventional cell.", "The remaining notes are on the crystal's structure and ground state.", "In a crystal of molecules, the gap in r²SCAN+rVV10 was typically 35 to 45% narrower than by G₀W₀ in our tests."], "values": {"r²SCAN_gap_without_the_coupling_eV": 3.22, "r²SCAN_gap_with_the_coupling_eV": 3.22, "valence_top_at": "near k = (0.5, 0.17, −0.5)", "conduction_bottom_at": "near k = (0.21, 0.04, −0.33)", "valence_spin_splitting_meV": 0, "valence_spin_splitting_coefficient_α_eV_Å": "under 0.05", "conduction_spin_splitting_meV": 0}, "structure": {"cell": {"a": 3.649, "b": 16.912, "c": 8.975, "beta": 93}, "sites": [["C", "4a", 0, 0.0262, 0], ["C", "4a", 0.2194, 0.4045, 0.3334], ["H", "4a", 0.121, 0.0235, 0.5605], ["H", "4a", 0.139, 0.4253, 0.819], ["H", "4a", 0.1892, 0.3267, 0.7813], ["H", "4a", 0.2875, 0.299, 0.4658], ["H", "4a", 0.3112, 0.125, 0.2186], ["H", "4a", 0.3875, 0.1454, 0.4036], ["O", "4a", 0.0032, 0.2595, 0.2709], ["O", "4a", 0.2279, 0.1996, 0.5629], ["N", "4a", 0.0157, 0.0986, 0.0549], ["N", "4a", 0.0074, 0.3706, 0.8065], ["N", "4a", 0.0218, 0.388, 0.2035], ["N", "4a", 0.3236, 0.4791, 0.3647], ["N", "4a", 0.3392, 0.3574, 0.4475], ["N", "4a", 0.4209, 0.1851, 0.6815]], "relaxed_in": "r²SCAN+rVV10", "starting_structure": "a measured one from the Crystallography Open Database"}, "ground_state": {"method": "r²SCAN+rVV10", "program": "dft", "energy_above_hull_meV_per_atom": 320, "magnetic_order": "none"}, "notes_on_the_results": {"notes": ["Without the coupling, neither edge is a threefold level that lies clear of the other bands, so no split-off energy is given.", "Spins at the valence edge: the band's two branches lie within 1 meV of each other. Near the zone-boundary point k = (0.5, 0.5, −0.5) they have no splitting that is linear in k, or one with a coefficient under 0.05 eV Å.", "Spins at the conduction edge: the band's two branches lie within 1 meV of each other. The edge is a valley away from the k-points at which time reversal makes them meet, so it has no linear coefficient.", "The remaining notes are on the crystal's structure and ground state.", "Its volume ends 6% smaller than in the measured structure from which it began. The calculation leaves out thermal and zero-point expansion."]}, "run_times": {"this_property": ["r²SCAN single point (32 atoms, 40 k-points): 20 s on 4 vCPUs (AMD EPYC).", "r²SCAN single point (32 atoms, 160 k-points): 9 s on 16 vCPUs (AMD EPYC).", "r²SCAN single point with band energies, 3 runs (32 atoms, 40 k-points): from 9 s (bands at 28 k-points) to 13 s (bands at 66 k-points) on 16 vCPUs (AMD EPYC), summing to 31 s.", "r²SCAN+SOC single point with band energies (32 atoms, 40 k-points, with a search for the band edges over many further k-points): 32 s on 16 vCPUs (AMD EPYC).", "Together these used 21 vCPU-minutes."]}}